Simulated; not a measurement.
{"formula": "Y6Fe23", "space_group": "Fm-3m", "property": "optical response and colour of a metal", "method": {"name": "r²SCAN", "program": "dft", "known_error": "In our tests on 21 metals, its reflectance near 633 nm missed the measured one by 4 percentage points in the median, but by 19 to 28 in copper, TiN and AuAl₂, and in an earlier test by 38 in VN."}, "notes": ["The spectrum is that of independent particles, without local fields or spin–orbit coupling. The free electrons' damping isn't calculated, but taken as 0.1 eV. The transitions between bands are smeared by 0.1 eV, and their lifetimes, which would smooth peaks and dips, are left out.", "A reflectance is a flat surface's at normal incidence, and the colour is that of its mirror reflection in daylight. They and ε are means over polarisations. The film is free-standing and has that mean ε, and the sunlight is AM1.5G. The sphere is far smaller than the wavelength, and a value for a range is a mean over photon energy. The dip is the lowest clear local minimum from 390 to 750 nm, and its place is only rough.", "These are the figures of the magnetic order that is given, and can change much with that order. The plasma energy and colour can be far off if the moments are false.", "The lowest plasmon is taken as the first energy at which ε₁ rises through zero with an ε₂ under 2, or under 5 if that zero is sharp. The strongest peak of energy loss can lie far higher. Over 8 eV ε₁ often grazes zero, so the plasmon can be many eV wide, and another zero could have counted. Its energy hasn't been tested against measurement.", "The remaining notes are on the crystal's structure and ground state.", "r²SCAN can give a metal moments that are too large, or that the real one lacks, and can choose the wrong order."], "values": {"unscreened_plasma_energy_of_free_electrons_eV": 2.47, "lowest_plasmon_eV": 14.79, "interband_onset_eV": null, "reflectance_percent": {"450 nm": 51, "550 nm": 50, "633 nm": 53, "650 nm": 53}, "permittivity_at_633_nm": {"ε1": 0.29, "ε2": 19}, "dip_in_reflectance": {"wavelength_nm": 550, "reflectance_percent": 50}, "interband_ε2": {"0.5 eV": 85, "0.75 eV": 52, "1 eV": 34, "1.25 eV": 27, "1.5 eV": 24, "2 eV": 19, "3 eV": 16, "5 eV": 6.2}, "colour_CIELAB": {"L*": 77, "a*": 1, "b*": 0, "C*": 1}, "sunlight_absorbed_by_an_opaque_piece_percent": 43, "daylight_through_a_10_nm_film_percent": 25, "absorption_of_a_small_sphere_in_water_um2_per_um3": {"400 to 700 nm": 14, "700 to 1350 nm": 5.5}, "mean_interband_ε2_from_800_to_2500_nm": 40}, "structure": {"cell": {"a": 12.107}, "sites": [["Y", "24e", 0.2899, 0, 0], ["Fe", "4a", 0, 0, 0], ["Fe", "24d", 0, 0.25, 0.25], ["Fe", "32f", 0.1229, 0.1229, 0.1229], ["Fe", "32f", 0.3237, 0.3237, 0.3237]], "relaxed_in": "r²SCAN", "starting_structure": "a measured one from the Crystallography Open Database"}, "ground_state": {"method": "r²SCAN", "program": "dft", "energy_above_hull_meV_per_atom": 0, "magnetic_order": "ferromagnetic"}, "notes_on_the_results": {"notes": ["The mean ε₁ first rises through zero at 1.88 eV, but with an ε₂ of 19 that is too damped to count as a plasmon. The lowest zero that is sharp, or has little loss, is the plasmon at 14.79 eV.", "The mean ε₂ of the transitions between bands is already over 1 at 0.3 eV, the lowest energy that is looked at, so no onset is given. A clear window, in which it stays under 1 just above the plasmon, is looked for only where the plasmon lies under 5 eV.", "The absorption of a small sphere of it in water has no strong, clear peak between 0.5 and 5 eV, but rises to 83 μm² per μm³ by 5 eV. The sphere's plasmon needs ε₁ near −3.5 and a small ε₂."]}, "run_times": {"this_property": ["r²SCAN single point with independent-particle optics (29 atoms, 6×6×6 k-mesh, 279 empty bands, spin-polarised): 1.7 h on 16 vCPUs (AMD EPYC)."]}}